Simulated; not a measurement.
{"what": "the Sn 3d XPS line, atom by atom", "series": ["the Sn 3d line in this stack, by the atom's bonds and depth, with typical atoms of the commonest and the most unlike bondings", "the Sn 3d line of Sn in each bonding at an interface, from that of the SnO there, by the stack"], "stack": "amorphous Al₂O₃ on SnO(001)", "model": "The clean cell has 221 atoms and is 10.7 × 10.7 Å in the plane. It repeats 15 Å of SnO and 13 Å of amorphous Al₂O₃, with no vacuum. The periodic stack has 15 Å of SnO(001), at its own lattice, and 13 Å of amorphous Al₂O₃, with two abrupt interfaces and no hydrogen. The glass was melted and quenched between the crystal's faces, with springs to keep the crystal whole, on the learned potential NEP89, and then annealed on the learned potential PET-MAD, while a restraint kept the layers from polarising along the normal. This one was chosen from 8 that r²SCAN+rVV10 relaxed, by their energies, gaps, built-in fields and odd coordinations. r²SCAN+rVV10 aged it by keeping whichever of 350 local disturbances lowered it, and relaxed its atoms and its period. Every Sn keeps its four O neighbours, and the outer ones' lone pairs face the glass. Three of those bond to Al, at 2.65 to 2.96 Å, and no other bond crosses. The disorder of so small a cell leaves a built-in field of about 0.2 V/nm in the SnO, in r²SCAN+rVV10. It is one model of many possible local structures.", "method": "XPS binding energies by ΔSCF in VASP 6.6.1, with plane waves to 420 eV and PAW potentials, in the screened hybrid HSE06, the meta-GGA r²SCAN and the GGA PBEsol, each self-consistent. A binding energy is the total energy with one core electron taken from one atom, less the ground state's, with the atoms held. The valence electrons relax about the hole. The hole is spherical and has no spin, and the other core electrons are frozen, so there are no multiplets, spin–orbit splittings, satellites or widths. The structures were relaxed beforehand in our DFT code's HSE06 with D3(BJ). The runs have the one k-point (¼, ¼, ¼). The electron leaves the cell, and the hole's periodic images are removed by this study's own solution of Komsa and Pasquarello's model, with the layers' calculated optical permittivities. That leaves a lone hole at its nearest interface, with the thick layer on each side going on for ever, and with any layer of under 8.5 Å between them as it is. No layer has free carriers. The PAW files are Al_GW, O and Sn_d. VASP's warning from BRMIX comes once, as a charged cell's run starts from neutral atoms' densities, and is harmless there. Where mixing didn't settle, a run went on by direct minimisation, and any error from FEXCP is that first try's.", "known_errors": "Against measurements, this study's HSE06 values (r²SCAN's at metals) were off on average by 0.32 eV (28.4%) in 55 shifts of atoms at interfaces or defects (with the right sign in 50 of the 51 of 0.3 eV or more), 0.33 eV (12.1%) in 16 shifts between layers (with the right sign in 16 of the 16 of 0.3 eV or more) and 0.42 eV (42% of a typical shift of 1 eV) in 38 lines counted from another element's or from a metal's Fermi level. Our marks are 25% with nine right signs in ten for each of the first two groups, and 0.5 eV for the third. By those, the first misses. Without GeO₂'s values, whose miss led us to change Ge's PAW file, the first group was 0.29 eV (26.6%) off, and the first misses. 49 more measured values have no calculated one. A measured peak's assignment to a bonding is itself often inferred, and some were measured on another shell, as Ga's and Ge's 3d. As a test of the frozen core, HSE06's shifts between gas molecules were set against all-electron ΔSCF in PySCF: Sn 3d was, in one shift, 0.13 eV (4%) too large. In r²SCAN, a cell of twice the area moved six shifts in three clean stacks by up to 0.04 eV (4% of a shift of 1 eV), and a 4 × 4 mesh of k-points by up to 0.01. A shift between two layers includes this model's interface dipole. Its error can only be judged from the band offsets, which have the functional's own error too.", "conventions": "A shift is positive where the binding energy is higher, and counts from a layer's mean line in the clean stack: Sn 3d from that of the SnO. A mean line is that of the layer's regular inner atoms, with their mean initial state and the mean screening of up to three of them. A shift's initial-state part is that of the core's Kohn–Sham level in the ground state, and its final-state part is the rest, which comes from how the hole is screened. Each binding energy is calculated as a difference from the same line in a gas, and put on an absolute scale by the measured Sn 3d₅/₂ at 492.74 eV in SnH₄ (as given in Avanzino and Jolly, Lawrence Berkeley Laboratory report LBL-3932, 1975, on an old scale that is probably about 0.2 eV low). A shift uses no measured value. The valence edge of SnO is its bulk's, at the layer's middle in the clean stack, in each functional's own bands, and a crystal's includes spin–orbit coupling. Its distance from this cell's last filled level is our DFT code's, with r²SCAN's for PBEsol. A measurement from the Fermi level is higher by that level's height over the edge. An IAO charge is an atom's charge in our DFT code's intrinsic atomic orbitals, in HSE06, without the hole. Atoms keep their numbers in the clean stack. A depth counts from the plane that divides two layers, which an interface's own atoms can lie on either side of. Interface 1 is SnO(001) under amorphous Al₂O₃. Interface 2 is SnO(001) over amorphous Al₂O₃.", "mean_lines": [{"line": "Sn 3d", "layer": "SnO", "inner_atoms": 32, "of_which_a_hole_counts_in_the_mean": 1, "shift_eV": "the zero", "Sn 3d₅/₂ binding energy from the valence edge of SnO, eV": {"HSE06": 486.42, "r²SCAN": 486.45, "PBEsol": 486.43}, "standard_deviation_of_their_initial_state_shifts_in_PBEsol_eV": 0.06, "slope_of_the_layer's_initial_state_shifts_along_z_in_PBEsol_eV_per_nm": 0.2, "part of the line that is screening by the other layers, in the continuum model, eV": 0.03}], "atoms_with_a_hole": [{"atom": "Sn42", "place": "2.0 Å into the SnO from interface 1", "bonds_angstrom": {"O94": 2.07, "O82": 2.076, "O71": 2.112, "O81": 2.152, "Al124": 2.661}, "iao_charge": 1.15, "Sn 3d shift, eV": {"r²SCAN": 0.6}, "parts_of_PBEsol's_shift_eV": {"initial_state": 0.45, "final_state": 0.13}}, {"atom": "Sn3", "place": "1.7 Å into the SnO from interface 2", "bonds_angstrom": {"O78": 2.213, "O85": 2.228, "O91": 2.25, "O69": 2.286}, "iao_charge": 0.93, "parts_of_PBEsol's_shift_eV": {"initial_state": -0.15, "final_state": 0.27}}, {"atom": "Sn7", "place": "1.9 Å into the SnO from interface 2", "bonds_angstrom": {"O93": 2.13, "O72": 2.195, "O66": 2.221, "O95": 2.226, "Al101": 2.962}, "iao_charge": 1.02, "Sn 3d shift, eV": {"HSE06": -0.04, "r²SCAN": -0.04, "PBEsol": -0.02}, "parts_of_PBEsol's_shift_eV": {"initial_state": -0.2, "final_state": 0.18}}, {"atom": "Sn24", "place": "6.5 Å into the SnO from interface 2", "bonds_angstrom": {"O56": 2.175, "O50": 2.199, "O49": 2.25, "O57": 2.255}, "iao_charge": 0.84, "Sn 3d shift, eV": {"HSE06": -0.02, "r²SCAN": -0.02, "PBEsol": -0.02}, "parts_of_PBEsol's_shift_eV": {"initial_state": -0.02, "final_state": 0.0}}], "agreement_of_the_functionals_on_those_shifts": {"margin": 0.1, "all methods": {"on_each_atom's_sign": {"agree": 2, "disagree": 0, "too_close_to_tell": 2}, "on_each_pair's_order": {"agree": 5, "disagree": 0, "too_close_to_tell": 1}}, "r²SCAN against HSE06": {"on_each_atom's_sign": {"agree": 2, "disagree": 0, "too_close_to_tell": 2}, "on_each_pair's_order": {"agree": 5, "disagree": 0, "too_close_to_tell": 1}, "mean_difference": 0.005, "mean_absolute_difference_as_percent_of_the_mean_size": 2.6, "mean_absolute_difference_in_changes_between_atoms_as_percent_of_their_mean_size": 2.0}, "PBEsol against HSE06": {"on_each_atom's_sign": {"agree": 2, "disagree": 0, "too_close_to_tell": 2}, "on_each_pair's_order": {"agree": 5, "disagree": 0, "too_close_to_tell": 1}, "mean_difference": 0.005, "mean_absolute_difference_as_percent_of_the_mean_size": 5.3, "mean_absolute_difference_in_changes_between_atoms_as_percent_of_their_mean_size": 5.0}}, "PBEsol's initial-state shifts of all the Sn atoms, with no hole": [{"layer": "SnO", "bonded_to": "four O and one Al", "atoms": 3, "mean_eV": 0.06, "range_eV": [-0.2, 0.45]}, {"layer": "SnO", "bonded_to": "four O", "atoms": 45, "mean_eV": -0.01, "range_eV": [-0.17, 0.13]}], "median minutes for one hole on 32 CPUs, with each functional starting from the last one's orbitals": {"PBEsol": 4.4, "r²SCAN": 4.5, "HSE06": 29.3}, "run_times": ["single points of the ground state in VASP, in PBEsol, then r²SCAN, then HSE06 (221 atoms): 3,734 s on 32 vCPUs (AMD EPYC).", "single points with a core hole in VASP, in PBEsol, then r²SCAN, then HSE06, 4 runs (221 atoms): 2,184 to 3,260 s each on 32 vCPUs (AMD EPYC, Intel Xeon)."]}